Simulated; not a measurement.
{"step": "SiF2I* → SiF2* + I*", "face": "IrSi(011)", "about": "Part of a network of reactions for the thermal atomic layer deposition of IrSi on itself. The slab was cut from the crystal at rev-vdW-DF2's lattice (a = 5.556, b = 3.295, c = 6.265 Å), and is 7.4 Å thick, with its lowest 50% of atoms held and Si outermost. In rev-vdW-DF2 it had the lowest surface energy, by only 1 to 3%, of 38 endings of 9 low-index faces that aren't polar, each in its smallest cell, at chemical potentials midway between those of the film's equilibria with its two neighbouring solids. In rev-vdW-DF2's tests of this slab with Cl, CO and an adatom, a finer k-mesh than the energies' moved an energy of adsorption by up to 0.03 eV (1.6%), and more held layers by 0.07 eV (4.1%), where the percentages are of those energies' mean size.", "method": "Plane-wave PAW DFT in our DFT code. rev-vdW-DF2 made the structures and vibrations, from starts that learned potentials proposed, and r²SCAN+rVV10, optB88-vdW and RPBE are single points on those structures. optB88-vdW is close kin to rev-vdW-DF2, so their agreement shows little, and RPBE has no dispersion, so it binds large fragments too weakly. A star marks what is adsorbed. Each fragment is alone in its cell on a clean face, where a film that grows is crowded and rough. Energies are electronic, with no zero-point energy unless they say so. The slab is Ir48Si48, with its lowest 48 atoms held, in a cell of 1.57 nm² by 22.5 Å, with a dipole correction. Its k-mesh is 2×2 shifted for structures and 2×2 shifted for energies, which are extrapolated from a Gaussian smearing of 0.2 eV. Each energy had a search for lower electronic states. rev-vdW-DF2's also tested for a magnet, and the other methods have spin only where it found one. Wavenumbers are with the slab held still, so by the reduced mass the stretch of a bond to one of its atoms is too low, by up to about half where that atom is much the lighter. Reactants and products are each at their lowest found, and apart, from runs that aren't among those timed here. Atoms count as bonded within 1.22 times the sum of their covalent radii plus 0.1 Å, and hollows of different stacking aren't told apart.", "search": "The learned potential PET-MAD began 18 scans and 40 guesses with the bonds half made, and refined the lowest, which it also tried at 24 other places. Another learned potential climbed from 32 copies of the lowest tops. DFT tried 3 of the lowest paths, and a lower one may exist. Moves between sites and conformers are taken to be faster than the step. One calculator jumped between all these structures, which is the likely cause of any warning on its trajectory's energy.", "known_errors": ["Against 15 barriers of small molecules on Ru, Rh, Ir and NiAl, derived from measurements (three are those of functionals that match molecular beams, one of them RPBE), the mean absolute error was 0.41 eV (46% of the mean size) in rev-vdW-DF2, 0.50 (55%) in r²SCAN+rVV10, 0.35 (39%) in optB88-vdW and 0.16 (18%) in RPBE. On average rev-vdW-DF2 put the 7 from the gas 0.56 eV (77%) too low, the 5 splittings on the surface 0.29 eV (31%) too low and the 3 recombinations 0.28 eV (22%) too high. In rev-vdW-DF2, 29 differences between them of over 0.2 eV (0.87 on average) were 58% off, and 86% had the right sign. So rev-vdW-DF2 missed our pass mark (0.2 eV and 25%, with differences under 50% off and 85% right in sign). RPBE met it. Trends between faces are barely tested. No measured case had a halogen, a precursor or a large ligand, or was on Mo or a silicide.", "A random 162 steps were searched again on PET-MAD alone, about three times as hard and from another seed. In rev-vdW-DF2 its top was over 0.1 eV lower (about 14% of a typical barrier) in 24, and that much higher in 11. Only 10 of the lower ones were converged saddles that lead to the products, and those were at most 0.5 eV lower.", "As a test of the program alone, VASP made r²SCAN+rVV10 single points on the same structures for 1099 steps of smaller fragments without spin. Its barriers differed from our DFT code's by a mean 0.004 eV (0.6% of their mean size), and by at most 0.03."], "outcome": "The top is a saddle that was converged on DFT's forces, with a negative curvature along its mode. DFT relaxations from its two sides gave the structures before and after it. Those could stop at 0.05 eV/Å, so either may be a shelf and no true minimum.", "top_above_the_reactants_eV": {"rev-vdW-DF2": 0.04, "r²SCAN+rVV10": 0.03, "optB88-vdW": 0.09, "RPBE": 0.08, "range": "0.06 eV, of values near zero (0.06 eV without RPBE)"}, "reaction_energy_eV": {"rev-vdW-DF2": -0.55, "r²SCAN+rVV10": -0.64, "optB88-vdW": -0.51, "RPBE": -0.62, "range": "0.13 eV, 22% of their mean size (0.13 eV without RPBE)", "signs": "agree"}, "rates": {"about": "By transition-state theory, at kT/h over the highest in free energy of the top and the two sides, with no tunnelling, diffusion or count of equivalent paths. Where two fragments meet, a constant is per site, and is to be multiplied by both coverages. The adsorbate's atoms vibrate harmonically on a rigid slab, with imaginary modes and those under 50 cm⁻¹ raised to that, which understates the entropy of what is loosely bound.", "°C": [200, 300, 400], "forward": {"rev-vdW-DF2_zero_point_change_to_the_top_eV": -0.01, "rev-vdW-DF2_prefactor_over_the_top_at_300_°C_per_s": "1.6e+12", "log10_rate_constant_per_s": {"rev-vdW-DF2": [11.8, 11.9, 12.0], "r²SCAN+rVV10": [12.0, 12.0, 12.1], "optB88-vdW": [11.4, 11.5, 11.6], "RPBE": [11.5, 11.6, 11.7], "range": [0.6, 0.5, 0.5], "range_without_RPBE": [0.6, 0.5, 0.5]}}, "backward": {"rev-vdW-DF2_zero_point_change_to_the_top_eV": -0.01, "rev-vdW-DF2_prefactor_over_the_top_at_300_°C_per_s": "1.6e+12", "log10_rate_constant_per_s": {"rev-vdW-DF2": [6.0, 7.1, 7.9], "r²SCAN+rVV10": [5.2, 6.5, 7.3], "optB88-vdW": [6.0, 7.1, 7.9], "RPBE": [4.9, 6.2, 7.1], "range": [1.1, 0.9, 0.8], "range_without_RPBE": [0.8, 0.6, 0.6]}}}, "in_rev-vdW-DF2": {"apart": {"SiF2I*": "Si to 1 Ir; I to 1 Si", "SiF2*": "Si to 2 Ir", "I*": "I to 1 Si"}, "along_the_path": {"before": {"eV_against_the_top_on_the_structures_mesh": -0.05, "parting_Si2–I4_Å": 2.69, "bonded": "Si to 1 Ir; I to 1 Si"}, "top": {"eV_against_the_top_on_the_structures_mesh": 0.0, "parting_Si2–I4_Å": 2.85, "bonded": "Si to 2 Ir; I to 1 Si"}, "after": {"eV_against_the_top_on_the_structures_mesh": -0.46, "parting_Si2–I4_Å": 4.08, "bonded": "Si to 2 Ir; I to 1 Si"}}, "at_the_top": {"bonds_to_the_slab_Å": {"Si2–Ir(s)": [2.31, 2.69], "I4–Si(s)": [2.6]}, "own_bonds_Å": {"F1–Si2": 1.61, "Si2–F3": 1.62, "Si2–I4": 2.85}, "bader_charge_e": 0.16, "bader_charges_e": {"F1": -0.86, "Si2": 2.25, "F3": -0.87, "I4": -0.36}, "work_function_eV": {"clean": 4.95, "with_it": 5.11}, "d_band_centre_of_the_bonded_atoms_when_clean_eV": -2.11, "largest_move_of_a_slab_atom_Å": 0.27, "wavenumbers_cm-1": "22i 37 56 110 124 134 170 201 278 364 782 831", "structure_Å": "F1 0.00 0.00 2.24; Si2 0.43 1.36 1.50; F3 0.03 2.46 2.62; I4 3.04 1.57 2.61; Ir(s) -0.39 2.02 -0.57; Ir(s) 1.63 0.11 -0.56; Si(s) 3.65 1.28 0.10"}}, "run_times": ["a search for a fragment's poses with the learned potential PET-MAD (100 atoms): 535 s on 16 vCPUs (AMD EPYC).", "a search for a step's saddles with the learned potential PET-MAD (100 atoms): 1,126 s on 16 vCPUs (AMD EPYC).", "rev-vdW-DF2 search for a saddle and its ends in our DFT code, with the learned potential PET-MAD choosing the steps (100 atoms): 2,684 s on 16 vCPUs (Intel Xeon).", "rev-vdW-DF2 relaxation of a slab in our DFT code (96 atoms): 55 s on 16 vCPUs (AMD EPYC).", "rev-vdW-DF2 single point on a slab in our DFT code, with a search for lower electronic states, 3 runs (96 to 100 atoms): 24 to 259 s each on 16 vCPUs (AMD EPYC).", "r²SCAN+rVV10 single point on a slab in our DFT code, with a search for lower electronic states, 2 runs (96 to 100 atoms): 126 to 155 s each on 16 vCPUs (AMD EPYC).", "optB88-vdW single point on a slab in our DFT code, with a search for lower electronic states, 2 runs (96 to 100 atoms): 24 to 53 s each on 16 vCPUs (AMD EPYC, Intel Xeon).", "RPBE single point on a slab in our DFT code, with a search for lower electronic states, 2 runs (96 to 100 atoms): 22 to 29 s each on 16 vCPUs (AMD EPYC).", "searches for saddles and their ends with a learned potential, and not DFT (100 atoms): 14 s on one shared H100.", "rev-vdW-DF2 force constants of an adsorbate by finite differences in our DFT code (100 atoms): 741 s on 16 vCPUs (Intel Xeon)."]}